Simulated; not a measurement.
{"material": "amorphous Co₆₅B₂₉Nb₆", "nominal_atomic_percent": {"B": 29.0, "Co": 65.0, "Nb": 6.0}, "how_its_cells_were_made": "The learned potential PET-OMat-S 1.0 cooled 4 melts of about 100 atoms (starting temperature 2600 to 2700 K) at 71 to 75 K/ps, with its pressure corrected to DFT's, to 45% of their starting temperature, and then to 300 K in a few ps. VASP, in r²SCAN at one k-point, with collinear spin from a ferromagnetic start, then relaxed each glass's atoms and volume at 0 K. So fast a quench leaves more disorder than a real glass has, and the composition may really crystallise or unmix.", "cell": "Number 4 of 4. One cell's values scatter about the glass's.", "atoms_in_the_cell": {"B": 29, "Co": 65, "Nb": 6}, "structure": {"method": "A learned potential's quench, relaxed in r²SCAN by VASP.", "cubic_cell_side_angstrom": 9.867, "positions_angstrom": {"B": [[4.51, 8.26, 1.87], [6.83, 1.25, 5.05], [5.87, 7.13, 4.96], [8.2, 6.63, 7.44], [7.66, 2.57, 8.4], [5.28, 1.34, 7.99], [0.05, 9.06, 8.97], [7.42, 0.45, 1.38], [7.18, 5.74, 1.56], [9.31, 4.11, 5.16], [9.81, 7.79, 4.9], [0.52, 6.07, 0.7], [3.34, 5.79, 2.23], [3.24, 8.81, 2.95], [9.03, 0.3, 6.85], [8.74, 2.71, 2.68], [0.43, 4.46, 1.51], [1.26, 6.46, 7.96], [2.2, 2.36, 4.29], [3.06, 4.02, 9.13], [4.81, 0.65, 9.6], [9.19, 3.47, 8.77], [6.07, 4.22, 4.49], [3.58, 6.89, 5.34], [3.68, 1.34, 4.37], [8.86, 6.87, 3.67], [2.37, 9.15, 6.7], [6.47, 4.84, 0.19], [1.91, 1.64, 1.55]], "Co": [[8.91, 2.98, 6.81], [1.52, 0.56, 9.72], [3.89, 8.46, 9.63], [3.35, 2.14, 0.04], [4.88, 1.09, 5.99], [3.39, 0.39, 8.08], [1.8, 7.24, 6.13], [9.66, 8.11, 6.95], [5.53, 2.32, 3.88], [8.93, 4.76, 3.01], [6.85, 0.8, 9.32], [0.96, 4.76, 9.1], [7.53, 4.73, 8.21], [9.51, 6.98, 9.07], [1.8, 7.76, 3.8], [5.97, 8.92, 5.65], [5.02, 5.5, 5.65], [1.38, 2.71, 7.91], [9.71, 0.98, 1.82], [3.46, 9.03, 5.08], [9.43, 8.94, 3.17], [5.01, 0.06, 3.34], [7.61, 5.1, 5.79], [1.95, 0.54, 3.31], [7.05, 6.86, 9.56], [4.65, 4.62, 3.18], [6.23, 6.87, 7.2], [8.83, 6.91, 1.71], [3.52, 0.15, 1.38], [3.82, 2.78, 7.62], [0.91, 9.42, 5.27], [5.95, 8.97, 0.71], [0.94, 0.42, 7.48], [3.49, 2.41, 2.61], [6.78, 3.78, 2.2], [9.77, 5.35, 6.97], [4.98, 5.21, 8.48], [0.4, 5.82, 4.7], [5.82, 2.99, 9.24], [1.35, 5.95, 2.42], [8.51, 8.92, 0.56], [4.37, 7.19, 3.55], [2.47, 1.38, 6.02], [7.54, 1.1, 3.16], [3.8, 3.34, 5.15], [1.84, 8.26, 8.44], [0.96, 3.07, 2.92], [8.2, 9.54, 5.19], [9.12, 1.2, 8.87], [7.22, 1.03, 7.0], [6.78, 5.91, 3.56], [5.58, 1.64, 1.48], [4.62, 4.15, 0.91], [0.54, 2.74, 0.42], [1.31, 3.59, 5.58], [5.54, 9.11, 7.97], [3.94, 7.54, 7.28], [7.95, 2.41, 0.77], [7.79, 8.72, 8.14], [7.72, 3.15, 4.45], [2.39, 4.05, 1.28], [2.7, 5.38, 4.33], [8.64, 4.82, 0.48], [7.88, 7.29, 5.41], [5.24, 6.44, 1.33]], "Nb": [[1.25, 8.4, 1.28], [6.92, 8.33, 2.92], [2.87, 6.27, 9.82], [6.09, 3.28, 6.64], [2.81, 5.02, 6.98], [9.66, 1.62, 4.71]]}}, "density": {"method": "The volume that VASP's r²SCAN gave after the learned potential's quench.", "known_error": "Against 31 measured amorphous metals it was 3% high on average, and its root-mean-square error in a change was 9%.", "g_per_cm3": 8.13}}